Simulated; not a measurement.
{"formula": "Rb2Ag2US4", "space_group": "C2/m", "property": "refractive index and optical absorption", "method": {"name": "r²SCAN+rVV10 by independent particles, moved to HSE06's gap, without excitons, local fields, phonons or spin–orbit coupling", "program": "dft", "known_error": "We have no test on magnets, and in our tests on 54 other crystals with direct gaps over 1.2 eV, it missed the refractive index measured below the gap by 3% on average."}, "notes": ["Spin–orbit coupling, which is left out, splits a partly filled f shell, and may change the gap and this spectrum markedly.", "The onsets share the error of HSE06's gap. We have no test on such magnets, and in our tests on four magnetic dioxides of actinides HSE06 missed the measured gap by 0.3 eV on average.", "Coordinates of k are in the reciprocal axes of the conventional cell.", "The remaining notes are on the crystal's structure and ground state.", "A partly filled 5f shell has several states in r²SCAN, and a calculation can end in one that is up to 0.1 eV per atom above the lowest, with another gap and another ranking of the magnetic orders.", "The ground state's moments on uranium are the spins alone, without the orbital moments that spin–orbit coupling brings. The real moments on uranium, and their order, may be quite different, or they may vanish.", "r²SCAN puts the filled 5f levels of uranium too high and the empty ones too low, so the real gap may be much wider than r²SCAN's.", "The ground state's two gaps alone don't show whether spin–orbit coupling has inverted the bands.", "With spin–orbit coupling a gap in r²SCAN+rVV10 is usually too narrow, unless the bands are inverted, so it needn't be nearer the real one than the gap without.", "r²SCAN+rVV10 can choose the wrong magnetic order, or give one to a crystal that really has none."], "caution": "Some of these results are doubtful; see the notes after them.", "structure": {"cell": {"a": 14.958, "b": 4.129, "c": 7.816, "beta": 109.95}, "sites": [["Rb", "4i", 0.1348, 0, 0.5668], ["Ag", "4i", 0.3194, 0, 0.0191], ["U", "2a", 0, 0, 0], ["S", "4i", 0.1906, 0, 0.1868], ["S", "4i", 0.4893, 0, 0.23]], "relaxed_in": "r²SCAN+rVV10", "starting_structure": "a calculated one from the Alexandria database"}, "values": {"refractive_index_at_long_wavelengths": 2.24, "electronic_permittivity": 5.03, "refractive_index_at_589_nm": 2.37, "refractive_index_at_589_nm_by_polarisation": {"nearly perpendicular to the ab plane": 2.21, "at 7° from a": 2.43, "along b": 2.46}, "birefringence_at_long_wavelengths": 0.17, "birefringence_at_589_nm": 0.249, "abbe_number": null, "onset_of_direct_absorption_at_1_per_μm_eV": 2.61, "onset_above_band_gap_eV": 0.32, "onset_of_direct_absorption_at_10_per_μm_eV": 3.07, "direct_absorption_at_589_nm_per_μm": 0, "efficiency_of_an_ideal_solar_cell_0.5_μm_thick_by_direct_absorption_percent": 10.4}, "ground_state": {"method": "r²SCAN+rVV10", "program": "dft", "energy_above_hull_meV_per_atom": 0, "magnetic_order": "ferromagnetic", "kind_of_order_is_decided_in_this_method": false}, "notes_on_the_results": {"notes": ["Every transition is moved up by 1.59 eV, which makes the least direct gap 2.31 eV, as in HSE06. That is also its band gap, to within 0.02 eV.", "The transition across r²SCAN+rVV10's least direct gap, at the zone-boundary point k = (1, 0, 0), is forbidden or nearly so: its Kane energy 2|p|²/m is under 0.01 eV. The first transition at that point whose mean Kane energy is 1 eV or more lies 3.01 eV higher.", "Some polarisation reaches 1 per μm at 2.60 eV, and at 2.81 eV all of them do, a spread of 0.21 eV. The first polarisation lies nearly perpendicular to the bc plane and the last at 7° from c, 77° apart.", "Up to 9 eV, the mean ε₂, smoothed by 0.1 eV, has peaks of 1.7 at 3.2 eV, 5.4 at 5.8 eV and 5.2 at 6.8 eV.", "The mean index rises by 0.1555 from 656 to 486 nm, for an Abbe number of 8.8, which doesn't count, since the crystal absorbs at or near those wavelengths.", "Sunlight (AM1.5G) offers 9.1 mA/cm² above the band gap of 2.29 eV, of which a film 500 nm thick on a mirror, with no reflection at its front, absorbs 5.7. With only the radiative loss of a perfect absorber with that gap, a film's efficiency would be 10.4%. That is as uncertain as the absorption near the edge.", "The shift exceeds the gap that it corrects, so the strength of the absorption near the edge is uncertain. Where that absorption is strong, the index is uncertain too, even at long wavelengths. In a magnet one shift for all transitions is crude, and those within an ion's own shell, which colour many such crystals, are missing. With uranium, spin–orbit coupling could lower the edge by anything from almost nothing to about 1.2 eV, and no value from this spectrum is corrected for that. If p, d or f levels of uranium form a band edge, spin–orbit coupling mixes them, which can brighten a weak or forbidden transition, though not one that parity forbids, and can shrink the spread between polarisations. r²SCAN+rVV10 misplaces the f levels of uranium, so the transitions from or to them are unreliable.", "The remaining notes are on the crystal's structure and ground state.", "The magnetic order is undecided, since the states that were compared may fill their orbitals differently."]}, "run_times": {"this_property": ["HSE06 single point with band energies, with its SCF unconverged, 2 runs (9 atoms, 36 k-points, bands at 4 k-points, spin-polarised): 64 to 77 s each on 16 vCPUs (Intel Xeon).", "PBEsol+U single point, 2 runs (9 atoms, 12 k-points, spin-polarised): 10 s to 2.0 min each on 4 vCPUs (Intel Xeon).", "PBEsol+U search for the lowest filling of the orbitals (9 atoms, 12 k-points, spin-polarised, light settings): 3.0 min on 4 vCPUs (Intel Xeon).", "HSE06 single point with band energies (9 atoms, 36 k-points, bands at 4 k-points, spin-polarised): 17 min on 16 vCPUs (Intel Xeon).", "r²SCAN+rVV10 single point with independent-particle optics, 2 runs (9 atoms, 200 k-points, spin-polarised): 2.0 min (1 k-point for the optics, 26 empty bands) and 5.9 min (54 empty bands, k·p interpolation between the k-points) on 16 vCPUs (Intel Xeon).", "Together these used 7.6 vCPU-hours."]}}